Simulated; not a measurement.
{"material": "amorphous In₅₄Al₂₅W₁₂Zn₉ oxide", "family": "amorphous oxide semiconductors", "design": {"base": "In", "second": "W", "second_percent": 12, "third": "Zn", "third_percent": 9, "fourth": "Al", "fourth_percent": 25}, "nominal_atomic_percent": {"Al": 9.49, "In": 20.49, "O": 62.05, "W": 4.55, "Zn": 3.42}, "method": "One cell of this glass, which learned potentials quenched from the melt and DFT then relaxed. One cell's values scatter about the glass's. Springs kept the hot anions from pairing. So fast a quench leaves more disorder than a real glass has, and the composition may really crystallise or unmix. VASP then calculated the cells in r²SCAN+rVV10 at one k-point, without spin. A learned potential proposes how the ions follow a strain or a field, and directions in which it slides are pinned. That can leave one cell's modulus a fifth too high. The moduli are Voigt's averages, an upper bound. Neighbours are counted within 1.32 times the cation's usual distance to its three nearest anions, and their means are over the cations. The mean bond length averages each kind of bond's median. The formation energy is from the elements' crystals and molecules, with no correction. The electrons' responses are plain r²SCAN's. The spectrum is of independent electrons on a finer mesh, with the empty bands raised by HSE06's shift. Tauc's line is fitted where α is 30,000 to 200,000 per cm, and no gap is given where it ends well below the cells' lowest transitions. The index is at 633 nm, from ε∞ in a finite field, with that spectrum's dispersion.", "check_against_measurements": {"summary": "Against measurements on dense films and bulk glasses of oxides and oxynitrides, this method's mean error, and its root-mean-square error in a change, were: density 1% low and 5% (45 cases); Young's modulus 18% low and 21% (29 cases); index 1% high and 3% (34 cases); dielectric constant κ 3% low and 37% (76 cases); Tauc gap 13% low and 23% (31 cases, and 1 with no value). Over amorphous materials of all sorts, they were 1% high and 2% for 50 bond lengths, and 1% high and 13% for 53 coordination numbers. No formation energy or thermal conductivity was compared.", "properties": {"density": {"bar": "met", "least_change_taken_as_resolved": "12%"}, "Young's modulus": {"bar": "missed, with an error in a change of 21% (23% among films), against a bar of 11% and 64% for predicting no change", "least_change_taken_as_resolved": "26%"}, "refractive index": {"bar": "missed, with an error in a change of 4.1% among films, against a bar of 3.5% and 19% for predicting no change", "least_change_taken_as_resolved": "7%"}, "dielectric constant κ": {"bar": "missed, with an error in a change of 37% (45% among films), against a bar of 15% and 90% for predicting no change", "least_change_taken_as_resolved": "57%"}, "mean bond length": {"bar": "missed, with an error in a change of 2.7% among films, against a bar of 2% and 22% for predicting no change", "least_change_taken_as_resolved": "4%"}, "mean coordination number": {"bar": "missed, with an error in a change of 13% (15% among films), against a bar of 10% and 69% for predicting no change", "least_change_taken_as_resolved": "17%"}}}, "atoms_in_the_cell": {"Al": 10, "In": 20, "O": 61, "W": 4, "Zn": 4}, "density_g_per_cm3": 5.745, "youngs_modulus_gpa": 90.501, "mean_coordination": 5.105, "mean_bond_length_angstrom": 2.014, "formation_energy_ev_per_atom": -2.183, "static_dielectric_constant": 12.266, "refractive_index": 1.941, "tauc_gap_ev": 3.388, "bulk_modulus_gpa": 75.569, "shear_modulus_gpa": 34.797, "electronic_dielectric_constant": 3.615, "hse06_gap_between_levels_at_gamma_ev": 3.203, "failures": [], "structure_from_the_learned_potential": {"cubic_cell_side_angstrom": 10.954, "positions_angstrom": {"Al": [[2.564, 9.547, 0.574], [4.478, 3.649, 1.773], [10.005, 2.115, 4.659], [9.153, 10.482, 6.26], [8.814, 10.415, 8.899], [5.104, 7.837, 10.926], [4.399, 4.859, 10.14], [7.279, 10.095, 0.164], [5.248, 7.978, 3.132], [8.784, 4.98, 10.327]], "In": [[4.69, 0.397, 2.176], [8.215, 3.802, 2.017], [9.728, 7.187, 8.022], [7.804, 5.825, 5.097], [6.472, 2.123, 10.695], [7.899, 7.432, 1.989], [6.253, 2.804, 4.064], [0.791, 9.641, 8.543], [2.856, 1.812, 10.837], [10.929, 1.995, 1.691], [8.03, 0.104, 3.0], [6.43, 6.378, 8.14], [2.633, 9.285, 3.624], [10.472, 9.475, 0.82], [6.958, 8.761, 5.695], [2.552, 2.354, 4.022], [3.305, 5.524, 4.591], [5.833, 10.501, 8.48], [10.736, 6.021, 2.076], [10.168, 2.529, 8.984]], "O": [[0.105, 6.135, 6.628], [5.687, 4.307, 8.818], [10.196, 0.534, 8.963], [9.905, 9.352, 7.507], [8.095, 7.2, 6.622], [4.367, 10.373, 7.003], [1.168, 10.016, 10.516], [6.024, 0.709, 3.852], [6.153, 3.053, 1.899], [1.283, 6.042, 0.703], [4.12, 5.156, 1.001], [5.672, 8.231, 7.415], [4.553, 3.07, 10.785], [5.857, 7.38, 1.501], [4.249, 3.841, 3.715], [6.49, 0.553, 1.088], [8.851, 9.306, 10.309], [7.259, 4.542, 3.697], [10.335, 4.474, 9.646], [8.141, 3.36, 10.798], [4.995, 8.921, 4.901], [2.766, 5.084, 9.487], [8.443, 9.884, 4.766], [6.856, 7.409, 3.925], [5.201, 6.486, 9.821], [3.28, 2.06, 6.032], [3.276, 0.345, 3.941], [10.31, 3.92, 2.103], [6.63, 4.871, 6.597], [8.265, 2.978, 7.978], [3.307, 8.0, 0.092], [6.136, 2.311, 6.061], [0.419, 7.652, 9.138], [9.717, 5.985, 4.163], [7.679, 10.34, 7.357], [10.102, 3.726, 5.397], [9.75, 0.336, 1.601], [0.551, 1.863, 3.701], [2.42, 8.761, 5.572], [7.479, 0.353, 9.752], [0.944, 2.697, 7.709], [3.277, 2.286, 1.973], [4.346, 9.319, 2.352], [1.48, 10.893, 7.011], [9.925, 7.904, 2.029], [5.798, 1.776, 8.574], [8.636, 5.705, 1.006], [1.789, 4.159, 5.204], [5.913, 9.259, 10.24], [7.618, 9.451, 1.789], [3.596, 10.95, 0.396], [8.577, 2.076, 3.543], [3.147, 1.318, 8.834], [3.917, 6.595, 6.293], [3.693, 7.066, 3.297], [2.881, 8.429, 8.222], [9.882, 1.015, 5.948], [8.26, 6.155, 9.138], [0.931, 2.523, 10.852], [1.491, 9.329, 1.971], [1.213, 6.069, 3.785]], "W": [[0.173, 5.207, 5.137], [2.214, 1.515, 7.357], [6.548, 3.163, 7.598], [3.8, 8.382, 6.689]], "Zn": [[2.935, 6.554, 1.548], [1.163, 4.518, 10.432], [2.132, 6.916, 9.637], [4.759, 0.099, 5.231]]}}, "structure_relaxed_by_dft": {"cubic_cell_side_angstrom": 10.947, "positions_angstrom": {"Al": [[2.571, 9.545, 0.563], [4.464, 3.647, 1.766], [9.988, 2.116, 4.658], [9.151, 10.475, 6.251], [8.813, 10.409, 8.889], [5.103, 7.823, 10.924], [4.397, 4.847, 10.128], [7.287, 10.079, 0.162], [5.248, 7.962, 3.139], [8.776, 4.978, 10.318]], "In": [[4.706, 0.393, 2.176], [8.217, 3.801, 2.017], [9.711, 7.186, 8.034], [7.807, 5.824, 5.105], [6.471, 2.12, 10.679], [7.906, 7.421, 1.997], [6.248, 2.809, 4.057], [0.793, 9.631, 8.535], [2.837, 1.81, 10.83], [10.923, 2.003, 1.693], [8.027, 0.105, 2.993], [6.415, 6.381, 8.131], [2.647, 9.278, 3.616], [10.48, 9.472, 0.814], [6.95, 8.77, 5.697], [2.539, 2.353, 4.017], [3.294, 5.518, 4.603], [5.824, 10.488, 8.479], [10.744, 6.018, 2.066], [10.178, 2.52, 9.001]], "O": [[0.083, 6.139, 6.629], [5.705, 4.283, 8.846], [10.201, 0.526, 8.967], [9.89, 9.35, 7.503], [8.081, 7.205, 6.629], [4.351, 10.379, 6.998], [1.186, 10.026, 10.5], [6.028, 0.707, 3.856], [6.14, 3.046, 1.893], [1.294, 6.037, 0.687], [4.129, 5.162, 0.99], [5.664, 8.252, 7.426], [4.54, 3.061, 10.782], [5.86, 7.365, 1.503], [4.245, 3.839, 3.707], [6.508, 0.55, 1.09], [8.852, 9.293, 10.298], [7.259, 4.549, 3.694], [10.323, 4.484, 9.62], [8.15, 3.349, 10.803], [4.983, 8.915, 4.912], [2.768, 5.07, 9.453], [8.438, 9.878, 4.756], [6.849, 7.408, 3.928], [5.188, 6.479, 9.81], [3.295, 2.036, 6.023], [3.278, 0.353, 3.915], [10.318, 3.926, 2.12], [6.611, 4.865, 6.599], [8.266, 2.968, 7.974], [3.31, 7.999, 0.092], [6.144, 2.306, 6.048], [0.411, 7.648, 9.147], [9.71, 6.006, 4.147], [7.671, 10.345, 7.346], [10.068, 3.732, 5.386], [9.757, 0.332, 1.606], [0.54, 1.86, 3.707], [2.416, 8.757, 5.567], [7.481, 0.346, 9.746], [0.945, 2.685, 7.698], [3.223, 2.32, 1.961], [4.363, 9.309, 2.355], [1.456, 10.877, 6.98], [9.934, 7.897, 2.01], [5.786, 1.759, 8.565], [8.627, 5.697, 1.004], [1.776, 4.157, 5.213], [5.917, 9.243, 10.244], [7.626, 9.437, 1.787], [3.605, 0.005, 0.409], [8.573, 2.081, 3.529], [3.131, 1.267, 8.843], [3.936, 6.598, 6.3], [3.693, 7.056, 3.308], [2.872, 8.439, 8.23], [9.864, 1.024, 5.951], [8.236, 6.161, 9.145], [0.9, 2.516, 10.825], [1.502, 9.326, 1.962], [1.216, 6.056, 3.77]], "W": [[0.159, 5.207, 5.13], [2.215, 1.494, 7.35], [6.543, 3.152, 7.596], [3.797, 8.39, 6.688]], "Zn": [[2.932, 6.547, 1.558], [1.165, 4.517, 10.404], [2.138, 6.916, 9.632], [4.745, 0.145, 5.244]]}}, "run_times": ["melt and quench on the learned potential PET-MAD-S 1.6, 6 runs (99 to 101 atoms): 1,823 to 4,104 s each on 16 vCPUs (AMD EPYC, Intel Xeon).", "r²SCAN+rVV10 relaxation in VASP, 6 runs (99 to 101 atoms): 1,959 to 9,272 s each on 16 vCPUs (AMD EPYC, Intel Xeon).", "r²SCAN response to a field in VASP, 4 runs (99 to 101 atoms): 1,289 to 2,983 s each on 16 vCPUs (AMD EPYC, Intel Xeon).", "r²SCAN+rVV10 force constants in VASP, 4 runs (99 to 101 atoms): 935 to 2,340 s each on 16 vCPUs (AMD EPYC).", "r²SCAN+rVV10 elastic constants in VASP, 6 runs (99 to 101 atoms): 1,881 to 3,486 s each on 16 vCPUs (AMD EPYC, Intel Xeon).", "HSE06 levels in VASP, 4 runs (99 to 101 atoms): 175 to 312 s each on 16 vCPUs (AMD EPYC, Intel Xeon).", "r²SCAN optical spectrum in VASP, 4 runs (99 to 101 atoms): 984 to 1,539 s each on 16 vCPUs (AMD EPYC, Intel Xeon)."]}